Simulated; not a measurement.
{"formula": "CuGeTeO6", "space_group": "C2/c", "property": "Bader charges", "method": {"name": "r²SCAN+U (U = 3 eV on Cu), with Bader's analysis of the density", "program": "our DFT code", "known_error": "In our tests on over 100 crystals, our DFT code's and VASP's mean charges of an element differed by 0.01 e in the median, and by about 0.3 e at most, in perchlorates, where our DFT code's match a calculation with all the electrons."}, "notes": ["A Bader charge is not an oxidation state: in a salt it's usually smaller, and in an alloy it also counts how the atoms share the space.", "Our own script averages the atoms' charges, and gives any maximum of the density on a bond between two like atoms of a non-metal or metalloid to those atoms.", "The values leave out spin–orbit coupling.", "The remaining notes are on the crystal's structure and ground state.", "In our tests on ten oxides and oxychlorides of divalent Cu, the gap in r²SCAN with a U missed measured ones by 0.4 eV on average, and was from 1.0 too narrow to 0.4 too wide.", "r²SCAN+U can choose the wrong magnetic order, or give one to a crystal that really has none.", "With a U, an order of the d orbitals can distort a crystal far more than it really does."], "structure": {"cell": {"a": 4.962, "b": 8.68, "c": 9.024, "beta": 90.41}, "sites": [["Cu", "4a", 0, 0, 0], ["Ge", "4e", 0, 0.3103, 0.25], ["Te", "4e", 0, 0.6422, 0.25], ["O", "8f", 0.143, 0.4754, 0.1348], ["O", "8f", 0.1711, 0.1557, 0.1308], ["O", "8f", 0.1848, 0.2042, 0.6384]], "relaxed_in": "r²SCAN+U (U = 3 eV on Cu)", "starting_structure": "a calculated one from the Alexandria database"}, "values": {"mean_charges_e": {"Cu": 1.37, "Ge": 2.54, "Te": 3.43, "O": -1.22}, "mean_basin_volumes_Å3": {"Cu": 9.7, "Ge": 6.0, "Te": 8.4, "O": 12.2}}, "ground_state": {"method": "r²SCAN+U", "program": "our DFT code", "energy_above_hull_meV_per_atom": 31, "magnetic_order": "antiferromagnetic"}, "notes_on_the_results": {"notes": ["The remaining notes are on the crystal's structure and ground state.", "The crystal's relaxation began in space group P-31c with 18 atoms in the primitive cell, and didn't keep that symmetry."]}, "run_times": {"this_property": ["Our DFT code, r²SCAN+U single point with Bader charges (18 atoms, 240 k-points, spin-polarised): 60 s on 16 vCPUs (AMD EPYC)."]}}